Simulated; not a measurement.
{"formula": "Ga2TeS2", "space_group": "Cc", "property": "point defect", "of": {"defect": "F on S's site", "site": ["S", "4a", 0.1877, 0.0886, 0.6061]}, "method": {"name": "r²SCAN+rVV10 supercell at one k-point, searched from several starting structures in PBEsol, corrected for its size, and set against HSE06's band edges", "program": "VASP 6.6.1, with our DFT code for the band edges and the permittivity, and pydefect 0.10.1 for the correction"}, "notes": ["Charges from +1 to −1 were calculated, in a supercell of 50 atoms whose images lie 10.5 Å apart. There, at one mean-value k-point, away from Γ, VASP relaxed twelve defect structures with PBEsol, and then, with r²SCAN+rVV10, the best at each charge that the defect held. A relaxation stops, often at its first step in the second functional, once it is predicted to gain under 4 meV more in the first or 8 meV in the second, and that gain is counted. One that runs out of steps may have up to 50 meV left. The size correction (after Kumagai and Oba) uses a static permittivity of 9.4 to 14.1 by axis. Of two sites it is on the one that is lowest at a charge of +1, by 0.57 eV in PBEsol. Its other charges were started only there, and on another site its levels may differ.", "The remaining notes are on the crystal's structure and ground state.", "The gap in r²SCAN+rVV10 is typically 20 to 30% too narrow, by our tests.", "With spin–orbit coupling a gap in r²SCAN+rVV10 is usually too narrow, so it needn't be nearer the real one than the gap without."], "caution": "Some of these results are doubtful; see the notes after them.", "values": {"host_band_gap_eV": 2.53, "stable_charges": [1, -1], "transition_levels": [{"charges": "+1/-1", "above_valence_band_eV": 1.56, "below_conduction_band_eV": 0.96}], "formation_energy_with_fermi_level_at_valence_band_top_eV": {"+1": -0.23, "0": 1.46, "-1": 2.9}, "formation_energy_with_fermi_level_in_mid_gap_eV": 1.03, "growth_for_these_energies": {"favours_the_defect": "most", "chemical_potentials_from_elements_at_0_K_eV": {"F": -3.7, "S": -0.92}, "in_equilibrium_with": ["the phases into which the crystal would decompose, in its place", "solid Ga₂S₃ from the Materials Project", "solid Ga₂Te₃ from the Materials Project", "solid GaF₃ from the Materials Project", "solid Ga₇Te₁₀ from the Materials Project"]}, "capture_of_a_carrier": {"charge_before": -1, "captures": "hole", "zero_phonon_line_eV": 1.44, "relaxation_energy_eV": 0.64, "mean_phonon_energy_meV": 19, "huang_rhys_factor": 33.3, "classical_barrier_to_nonradiative_capture_eV": 0.25, "emission_peak_if_radiative_eV": 0.8, "emission_width_at_300_K_eV": 0.44}}, "structure": {"cell": {"a": 11.956, "b": 6.483, "c": 7.385, "beta": 119.77}, "sites": [["Ga", "4a", 0, 0.0707, 0], ["Ga", "4a", 0.1481, 0.4065, 0.4809], ["Te", "4a", 0.3529, 0.3598, 0.0979], ["S", "4a", 0.0313, 0.4126, 0.1149], ["S", "4a", 0.1877, 0.0886, 0.6061]], "relaxed_in": "r²SCAN+rVV10", "starting_structure": "a calculated one from the Open Quantum Materials Database"}, "ground_state": {"method": "r²SCAN+rVV10", "program": "our DFT code", "energy_above_hull_meV_per_atom": 58, "magnetic_order": "none"}, "notes_on_the_results": {"notes": ["Aligned by the mean electrostatic potential, HSE06's valence-band top lies 0.32 eV below r²SCAN+rVV10's, and its conduction-band bottom 0.24 eV above r²SCAN+rVV10's, whose gap is 1.97 eV with the supercell's settings. These values leave out spin–orbit coupling, which narrows the ground state's gap by 0.11 eV. Unless it is said below, a deep level stays put while those edges move, so its depth changes by that edge's shift.", "The level (+1/−1) takes more than one electron at once (negative U), and there the charge 0 lies 0.13 eV higher.", "At a charge of +1, it has 2 Ga at 1.94 to 2.00 Å, where S had 2 Ga at 2.22 Å, and lies 0.8 Å off the site. At a charge of −1, it has 2 Ga at 1.84 to 2.34 Å, where S had 2 Ga at 2.22 Å, and lies 1.1 Å off the site, and one Ga atom has moved 0.7 Å towards the defect's site.", "These energies put the crystal 40 meV per atom above its competing phases of other formulas, so it is taken as level with them, which narrows the chemical potentials' range or fixes them.", "At a charge of −1 the defect can capture a hole from the valence-band top, which frees 1.44 eV. The atoms then move, by 6.4 amu^½ Å in mass-weighted distance, and give 0.64 eV to phonons, so the emission peaks at 0.80 eV. Of that relaxation, 0.08 eV is the correction for the cell's size, mostly for the ions' polarisation beyond it. The motion and its forces are only those within the cell. By the forces that set off that motion, the phonons' mean energy is 19 meV, and so the Huang–Rhys factor is 33. That makes the band 0.26 eV wide at half its height in the cold, and 0.44 eV at 300 K. The two states' parabolas cross 0.25 eV up, which is the classical barrier to capture without light. Any error in HSE06's gap passes into these energies. This capture is at the level (0/−1), 1.44 eV above the valence-band top and 1.09 eV below the conduction-band bottom. That isn't among the levels above, since the state at a charge of 0 misses being stable by 0.13 eV where it comes nearest. In that state, with one unpaired electron and 63% of the atoms' spin on one Ga and one Te, it has 2 Ga at 1.88 to 2.14 Å, where S had 2 Ga at 2.22 Å, and lies 0.8 Å off the site. Stiff modes rule the phonons' mean energy, so the Huang–Rhys factor is a lower bound. In our tests in GaN, this method's emission peaks were 0.15 to 0.9 eV too low.", "F₂ is taken as no richer than at 1000 K and 1 bar, and all else is at 0 K. With the Fermi level less than 0.23 eV above the valence-band top its energy is below zero, so it would form until it had pushed the Fermi level back.", "Only the nearest neighbours are listed, so longer bonds may be left out. HSE06 often makes so wide a gap too narrow, by a few tenths of an eV or, in the widest, by over 2 eV, so levels may lie further from one edge or both than is given, and one just inside the true gap may be missed. The edges' error also passes into the formation energies of charged states, and of those with a shallow or localised carrier.", "The remaining notes are on the crystal's structure and ground state.", "The crystal lies 58 meV per atom above another structure of this formula, one from the Materials Project in space group I4_1md."], "on_the_method": {"known_error": "Twenty donors' levels were 0.15 eV from measured ones on average, but the seven deeper than 0.1 eV were 0.4 off and the worst 1.4; formation energies were 0.5 eV off for Schottky and Frenkel pairs, nearly all in halides, and a like calculation of neutral oxygen vacancies was 0.8 eV off."}}, "run_times": {"this_property": ["Our DFT code, r²SCAN single point, 2 runs (10 atoms): 8 s (36 k-points) and 23 s (180 k-points) on 4 vCPUs (AMD EPYC).", "Our DFT code, r²SCAN single point with band energies (10 atoms, 36 k-points, bands at 90 k-points): 10 s on 16 vCPUs (AMD EPYC).", "Our DFT code, r²SCAN single point with band energies, 3 runs (10 atoms): from 8 s (36 k-points, bands at 5 k-points) to 23 s (100 k-points, bands at 4 k-points) on 4 vCPUs, summing to 42 s.", "Our DFT code, HSE06 single point with band energies (10 atoms, 36 k-points, bands at 1 k-point): 84 s on 16 vCPUs (Intel Xeon).", "Our DFT code, r²SCAN DFPT Γ-point phonons, permittivity and Born charges with their ground state (10 atoms, 60 k-points, further k-points of its own for the field's response): 44 s on 16 vCPUs (AMD EPYC).", "pydefect, finite-size charge corrections, 12 runs: 2 to 3 s each on 4 vCPUs, summing to 27 s.", "Its runs, timed or not, include those on the perfect crystal, and any on an element, but not those behind its hull of competing phases."]}}